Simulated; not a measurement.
{"formula": "Hf5Sn3Se", "space_group": "P6_3/mcm", "property": "Mössbauer parameters", "of": {"nucleus": "119Sn"}, "method": {"name": "r²SCAN", "program": "dft", "known_error": "In our tests its isomer shifts missed 27 measured ones by 0.12 mm/s on average, and its splittings were typically a quarter off, and too large for tin(II)."}, "notes": ["The parameters are for atoms at rest. Velocities are for the γ ray of 23.87 keV. The splitting has the sign of eQVzz, for the excited level's tabulated quadrupole moment Q of −132 mb (Stone, IAEA, INDC(NDS)-0833, 2021).", "The isomer shift is against CaSnO₃ or SnO₂, from the density at the nucleus by a straight line that is fitted to the measured shifts of 27 sites. How well it ranks similar crystals hasn't been tested.", "Spin–orbit coupling is left out, which can move the gradients at and beside Hf and Sn. In our tests it moved some heavy elements' by next to nothing, and Bi's in Bi₂Se₃ by over half."], "values": {"sites": {"Sn": {"isomer_shift_mm_per_s": 1.61, "quadrupole_splitting_mm_per_s": -0.93, "Vzz_1e21_V_per_m2": 11.0, "asymmetry": 0.29, "Vzz_axis": "along c"}}}, "structure": {"cell": {"a": 8.517, "c": 5.98}, "sites": [["Hf", "4d", "1/3", "2/3", 0], ["Hf", "6g", 0.2655, 0, 0.25], ["Sn", "6g", 0.6052, 0, 0.25], ["Se", "2b", 0, 0, 0]], "relaxed_in": "r²SCAN", "starting_structure": "a guess, made by putting other elements into another crystal's structure, and relaxing or resizing it with learned potentials"}, "ground_state": {"method": "r²SCAN", "program": "dft", "energy_above_hull_meV_per_atom": 0, "magnetic_order": "none"}, "notes_on_the_results": {"notes": ["By Löwdin's projections, Sn's valence shell holds 1.27 s and 3.10 p electrons, of which the p orbital along the axis of Vzz holds 0.97 electrons, and the two across it 1.07 each on average. These counts move charge from anions to cations, so they compare only between sites with like neighbours, and to about 0.03 electron. In our tests an imbalance of under 0.2 electron followed the gradient poorly. In a few test crystals an s electron was worth about +3.6 mm/s of shift, and a p electron −0.4."]}, "run_times": {"this_property": ["r²SCAN single point with electric field gradients, 2 runs (18 atoms): 21 s (324 k-points) and 46 s (704 k-points) on 16 vCPUs (Intel Xeon).", "r²SCAN single point (18 atoms, 324 k-points): 51 s on 16 vCPUs (Intel Xeon).", "Together these used 31 vCPU-minutes."]}}